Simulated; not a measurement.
{"formula": "Na2UTe2O10", "space_group": "C2/m", "property": "Seebeck coefficient against doping and temperature", "of": {"carriers": "holes"}, "method": {"name": "Boltzmann equation at a constant relaxation time, on HSE06's bands with spin–orbit coupling, as our own script fitted them to its levels and r²SCAN's", "program": "The DFT code and BoltzTraP2 26.3.1", "known_error": "In our only tests with gaps over 1 eV in r²SCAN, on three oxides and TiCoSb, whose gaps reach 2.2 eV, it fell short of all 14 measured coefficients, typically by a third."}, "notes": ["BoltzTraP2 interpolated the bands from 77 k-points that symmetry leaves distinct, and misses further points near the edges by about 1 meV.", "Each mass is that of one parabolic band with as many holes and the same conductivity or Seebeck coefficient.", "The values without an axis are for grains of all orientations side by side. In so low a symmetry the axes are the conductivity's principal ones, which are found anew at each doping and temperature.", "While one sign of carrier conducts, the coefficient depends on how the relaxation time changes with energy, and not on its length. The second set of values has scattering in proportion to the density of states, which in doped crystals missed measurements by more, nearly always falling short, and sometimes had the wrong sign.", "Doping only moves the Fermi level in the static crystal's bands, which is crude at 10²¹ per cm³. Phonon drag and polarons are left out, and whether the crystal can be so doped or so heated isn't calculated.", "The remaining notes are on the crystal's structure and ground state.", "Where empty 5f levels set the gap, that in r²SCAN can be far narrower than a hybrid functional's, and we haven't tested it against measurement.", "With spin–orbit coupling a gap in r²SCAN is usually too narrow, so it needn't be nearer the real one than the gap without."], "caution": "Some of these results are doubtful; see the notes after them.", "structure": {"cell": {"a": 12.559, "b": 3.894, "c": 8.565, "beta": 91.88}, "sites": [["Na", "4i", 0.282, 0, 0.2128], ["U", "2a", 0, 0, 0], ["Te", "4i", 0.4337, 0, 0.6477], ["O", "4i", 0.0486, 0, 0.3109], ["O", "4i", 0.1435, 0, 0.9816], ["O", "4i", 0.2943, 0, 0.693], ["O", "4i", 0.416, 0, 0.422], ["O", "4i", 0.4997, 0, 0.8544]], "relaxed_in": "r²SCAN", "starting_structure": "a calculated one from the Open Quantum Materials Database"}, "values": {"net_doping_per_cm3": [1e+18, 1e+19, 1e+20, 1e+21], "seebeck_coefficient_microvolt_per_K": {"300 K": [799, 601, 403, 208], "600 K": [853, 654, 456, 257], "900 K": [881, 683, 485, 286]}, "seebeck_coefficient_with_scattering_by_density_of_states_microvolt_per_K": {"300 K": [748, 549, 353, 173], "600 K": [842, 644, 446, 251], "900 K": [881, 683, 484, 287]}, "seebeck_coefficient_by_axis_microvolt_per_K": {"best conducting": {"300 K": [775, 576, 378, 184], "600 K": [871, 672, 474, 275], "900 K": [900, 701, 503, 304]}, "second": {"300 K": [818, 620, 422, 223], "600 K": [823, 624, 426, 226], "900 K": [847, 648, 450, 250]}, "third": {"300 K": [818, 620, 421, 225], "600 K": [864, 666, 467, 268], "900 K": [889, 691, 492, 293]}}, "conductivity_over_relaxation_time_1e18_per_ohm_m_s": {"300 K": [0.0029, 0.029, 0.29, 2.6], "600 K": [0.0019, 0.019, 0.19, 1.8], "900 K": [0.0015, 0.015, 0.15, 1.5]}, "conductivity_over_relaxation_time_by_axis_1e18_per_ohm_m_s": {"best conducting": {"300 K": [0.0037, 0.037, 0.37, 3.2], "600 K": [0.0025, 0.025, 0.25, 2.5], "900 K": [0.0022, 0.022, 0.22, 2.1]}, "second": {"300 K": [0.0033, 0.033, 0.33, 3.2], "600 K": [0.002, 0.02, 0.2, 1.9], "900 K": [0.0014, 0.014, 0.14, 1.3]}, "third": {"300 K": [0.0016, 0.016, 0.16, 1.6], "600 K": [0.0012, 0.012, 0.12, 1.2], "900 K": [0.001, 0.01, 0.1, 0.98]}}, "fermi_level_below_the_valence_band_top_eV": {"300 K": [-0.18, -0.13, -0.07, 0.0], "600 K": [-0.42, -0.3, -0.18, -0.06], "900 K": [-0.67, -0.49, -0.32, -0.13]}, "conductivity_mass_in_electron_masses": {"300 K": [9.8, 9.8, 9.9, 11], "600 K": [15, 15, 15, 15], "900 K": [19, 19, 19, 19]}, "seebeck_mass_in_electron_masses": {"300 K": [11, 11, 11, 10], "600 K": [8.1, 8.1, 8.0, 7.8], "900 K": [6.7, 6.7, 6.7, 6.5]}, "highest_power_factor_over_relaxation_time_1e10_W_per_m_K2_s": {"300 K": 11, "600 K": 12, "900 K": 12}, "doping_at_that_power_factor_per_cm3": {"300 K": 1e+21, "600 K": 1e+21, "900 K": 1e+21}, "seebeck_coefficient_at_that_power_factor_microvolt_per_K": {"300 K": 208, "600 K": 257, "900 K": 286}, "gap_of_these_bands_eV": 3.92}, "ground_state": {"method": "r²SCAN", "program": "dft", "energy_above_hull_meV_per_atom": 28, "magnetic_order": "none"}, "notes_on_the_results": {"notes": ["The holes are so heavy that they may hop rather than move in bands, which the calculation assumes.", "The bands are r²SCAN's, corrected by a fit to HSE06's own levels at 65 k-points. Near the edges the fit misses a point that is left out of it by about 19 meV, on average.", "The bands have a gap of 3.92 eV, against a gap of 2.19 eV in r²SCAN with spin–orbit coupling. HSE06 places f bands only roughly, so these results would be unreliable if the narrow f bands of U lay near a band edge, which this calculation doesn't tell.", "Within 0.3 eV of their top, the valence bands have maxima at the zone-boundary point k = (0, 0, 0.5) (one valley), at the zone-boundary point k = (0.5, 0.5, −0.5) (2 valleys, 0.02 eV lower), at the zone-boundary point k = (0.5, 0.5, −0.5) (one valley, 0.06 eV lower), at a point near k = (0.99, 0.36, 0) (2 valleys, 0.15 eV lower) and further off at other points. Here k is in the reciprocal axes of the conventional cell. Near the conduction band's bottom the fit misses one of HSE06's own levels by 96 meV. Valleys with a barrier of under 15 meV between them count as one.", "The highest power factor is sought among the dopings of 10¹⁷ to 10²¹ per cm³ that give the coefficient the carriers' own sign, and leave the Fermi level within 0.5 eV of the gap. At 300, 600 and 900 K it is still rising at one of those limits."]}, "run_times": {"this_property": ["r²SCAN+SOC single point with band energies, 4 runs (15 atoms, 48 k-points): from 7 s (bands at 11 k-points) to 12 s (bands at 58 k-points) on 16 vCPUs (AMD EPYC), summing to 40 s.", "Gaussian-process model of a hybrid's correction to the bands, 5 runs: 1 to 2 s each on 4 vCPUs (AMD EPYC), summing to 8 s.", "HSE06+SOC single point with band energies, 4 runs (15 atoms, 24 k-points, light settings): from 4.7 min (bands at 12 k-points) to 19 min (bands at 18 k-points) on 16 vCPUs, summing to 54 min.", "BoltzTraP2, band interpolation and Boltzmann transport (15 atoms, 14 bands, 77 irreducible k-points): 4 s on 4 vCPUs (AMD EPYC).", "BoltzTraP2, band interpolation and search for valleys (15 atoms, 14 bands, 77 irreducible k-points): 2 s on 4 vCPUs (AMD EPYC).", "Together these used 14 vCPU-hours."]}}